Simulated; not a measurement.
{"formula": "LaYO2Se", "space_group": "P2_1/m", "property": "Seebeck coefficient against doping and temperature", "of": {"carriers": "holes"}, "method": {"name": "Boltzmann equation at a constant relaxation time, on r²SCAN's bands with spin–orbit coupling", "program": "The DFT code and BoltzTraP2 26.3.1", "known_error": "In our only tests with gaps over 1 eV in r²SCAN, on three oxides and TiCoSb, whose gaps reach 2.2 eV, it fell short of all 14 measured coefficients, typically by a third."}, "notes": ["BoltzTraP2 interpolated the bands from 307 k-points that symmetry leaves distinct, and misses further points near the edges by about 2 meV.", "Each mass is that of one parabolic band with as many holes and the same conductivity or Seebeck coefficient.", "While one sign of carrier conducts, the coefficient depends on how the relaxation time changes with energy, and not on its length. The second set of values has scattering in proportion to the density of states, which in doped crystals missed measurements by more, nearly always falling short, and sometimes had the wrong sign.", "The highest power factor is sought among the dopings of 10¹⁷ to 10²¹ per cm³ that give the coefficient the carriers' own sign, and leave the Fermi level within 0.5 eV of the gap.", "Doping only moves the Fermi level in the static crystal's bands, which is crude at 10²¹ per cm³. Phonon drag and polarons are left out, and whether the crystal can be so doped or so heated isn't calculated.", "The remaining notes are on the crystal's structure and ground state.", "The gap in r²SCAN is typically 20 to 30% too narrow, by our tests."], "caution": "Some of these results are doubtful; see the notes after them.", "structure": {"cell": {"a": 6.674, "b": 4.107, "c": 7.815, "beta": 108.38}, "sites": [["La", "2e", 0.1919, 0.25, 0.4282], ["Y", "2e", 0.1709, 0.25, 0.9204], ["O", "2e", 0.9855, 0.25, 0.6299], ["O", "2e", 0.9853, 0.25, 0.1117], ["Se", "2e", 0.549, 0.25, 0.2466]], "relaxed_in": "r²SCAN", "starting_structure": "a calculated one from the Alexandria database"}, "values": {"net_doping_per_cm3": [1e+18, 1e+19, 1e+20, 1e+21], "seebeck_coefficient_microvolt_per_K": {"300 K": [534, 337, 158, 42], "600 K": [630, 432, 240, 81], "900 K": [683, 485, 289, 114]}, "seebeck_coefficient_with_scattering_by_density_of_states_microvolt_per_K": {"300 K": [474, 280, 107, 20], "600 K": [567, 370, 181, 44], "900 K": [622, 424, 231, 68]}, "seebeck_coefficient_by_axis_microvolt_per_K": {"best conducting": {"300 K": [536, 340, 161, 48], "600 K": [636, 439, 247, 89], "900 K": [691, 493, 298, 121]}, "second": {"300 K": [528, 331, 151, 8], "600 K": [610, 412, 218, 32], "900 K": [647, 448, 251, 57]}, "third": {"300 K": [520, 323, 138, -6], "600 K": [590, 392, 196, 19], "900 K": [631, 433, 236, 60]}}, "conductivity_over_relaxation_time_1e18_per_ohm_m_s": {"300 K": [0.033, 0.32, 3.2, 25], "600 K": [0.029, 0.29, 2.9, 23], "900 K": [0.026, 0.26, 2.6, 21]}, "conductivity_over_relaxation_time_by_axis_1e18_per_ohm_m_s": {"best conducting": {"300 K": [0.076, 0.76, 7.4, 64], "600 K": [0.071, 0.71, 7.0, 61], "900 K": [0.066, 0.65, 6.5, 57]}, "second": {"300 K": [0.015, 0.15, 1.4, 8.2], "600 K": [0.012, 0.12, 1.2, 6.7], "900 K": [0.0095, 0.094, 0.9, 5.5]}, "third": {"300 K": [0.0068, 0.068, 0.62, 2.2], "600 K": [0.005, 0.05, 0.46, 2.0], "900 K": [0.0036, 0.036, 0.33, 1.7]}}, "fermi_level_below_the_valence_band_top_eV": {"300 K": [-0.09, -0.03, 0.04, 0.22], "600 K": [-0.25, -0.13, 0.0, 0.21], "900 K": [-0.43, -0.25, -0.06, 0.19]}, "conductivity_mass_in_electron_masses": {"300 K": [0.87, 0.87, 0.89, 1.1], "600 K": [0.96, 0.96, 0.98, 1.2], "900 K": [1.1, 1.1, 1.1, 1.3]}, "seebeck_mass_in_electron_masses": {"300 K": [1.4, 1.4, 1.4, 1.4], "600 K": [1.4, 1.4, 1.5, 1.4], "900 K": [1.4, 1.4, 1.4, 1.4]}, "highest_power_factor_over_relaxation_time_1e10_W_per_m_K2_s": {"300 K": 8.1, "600 K": 20, "900 K": 31}, "doping_at_that_power_factor_per_cm3": {"300 K": 2e+20, "600 K": 3e+20, "900 K": 5e+20}, "seebeck_coefficient_at_that_power_factor_microvolt_per_K": {"300 K": 120, "600 K": 152, "900 K": 165}, "gap_of_these_bands_eV": 2.86}, "ground_state": {"method": "r²SCAN", "program": "dft", "energy_above_hull_meV_per_atom": 16, "magnetic_order": "none"}, "notes_on_the_results": {"notes": ["The bands have a gap of 2.86 eV, against a gap of 2.88 eV without spin–orbit coupling. r²SCAN puts empty f bands too low and filled ones too high, so these results would be unreliable if the narrow f bands of La lay near a band edge, which this calculation doesn't tell.", "Within 0.3 eV of their top, the valence bands have maxima at the zone-boundary point k = (0.5, 0, −0.5) (one valley). Here k is in the reciprocal axes of the conventional cell. Valleys with a barrier of under 15 meV between them count as one.", "The values without an axis are for grains of all orientations side by side. In so low a symmetry the axes are the conductivity's principal ones, which are found anew at each doping and temperature. It can conduct under 5% as well along the third as it does at best, so the coefficient there is of little use."]}, "run_times": {"this_property": ["r²SCAN+SOC single point with band energies, 3 runs (10 atoms, 50 k-points): from 19 s (bands at 89 k-points) to 40 s (bands at 195 k-points) on 16 vCPUs (AMD EPYC), summing to 83 s.", "BoltzTraP2, band interpolation and Boltzmann transport (10 atoms, 9 bands, 307 irreducible k-points): 6 s on 4 vCPUs (Intel Xeon).", "BoltzTraP2, band interpolation and search for valleys (10 atoms, 9 bands, 307 irreducible k-points): 3 s on 4 vCPUs (Intel Xeon).", "Together these used 23 vCPU-minutes."]}}